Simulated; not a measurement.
{"formula": "ZrPdAs2", "space_group": "P4/nmm", "property": "Bader charges", "method": {"name": "r²SCAN, with Bader's analysis of the density", "program": "our DFT code", "known_error": "In our tests on over 100 crystals, our DFT code's and VASP's mean charges of an element differed by 0.01 e in the median, and by about 0.3 e at most, in perchlorates, where our DFT code's match a calculation with all the electrons."}, "notes": ["Sites are numbered by element in the order of the structure's list, and are given only where an element's atoms differ by 0.05 e or more.", "A Bader charge is not an oxidation state: in a salt it's usually smaller, and in an alloy it also counts how the atoms share the space.", "Our own script averages the atoms' charges, and gives any maximum of the density on a bond between two like atoms of a non-metal or metalloid to those atoms.", "Electrons between the atoms, as in an electride, count as an atom's unless the density has a maximum there."], "structure": {"origin_choice": 2, "cell": {"a": 3.881, "c": 9.373}, "sites": [["Zr", "2c", 0.25, 0.25, 0.2734], ["Pd", "2a", 0.75, 0.25, 0], ["As", "2b", 0.75, 0.25, 0.5], ["As", "2c", 0.25, 0.25, 0.8171]], "relaxed_in": "r²SCAN", "starting_structure": "a calculated one from the Alexandria database"}, "values": {"mean_charges_e": {"Zr": 1.7, "Pd": -0.29, "As": -0.7}, "charges_of_unlike_sites_e": {"As1": -0.64, "As2": -0.77}, "mean_basin_volumes_Å3": {"Zr": 14.0, "Pd": 16.1, "As": 20.2}}, "ground_state": {"method": "r²SCAN", "program": "our DFT code", "energy_above_hull_meV_per_atom": 61, "magnetic_order": "none"}, "run_times": {"this_property": ["Our DFT code, r²SCAN single point with Bader charges (8 atoms, 648 k-points): 21 s on 4 vCPUs (AMD EPYC)."]}}